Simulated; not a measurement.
{"formula": "Pt2AuGe4", "space_group": "R-3m", "property": "electric field gradients and quadrupole couplings", "method": {"name": "r²SCAN", "program": "dft", "known_error": "These runs use's own PAW data, which differ from the ground state's."}, "notes": ["The gradients are for atoms at rest. Vzz is the tensor's principal value of largest size. A coupling is the size of eQVzz/h, for the isotope's tabulated quadrupole moment Q (Stone, IAEA, INDC(NDS)-0833, 2021). A site's number counts its element's sites in the structure's order.", "Spin–orbit coupling is left out, which can move the gradients at and beside Pt and Au. In our tests it moved some heavy elements' by next to nothing, and Bi's in Bi₂Se₃ by over half.", "We haven't compared a gradient at Pt with measurement, so the known error doesn't cover it."], "caution": "Some of these results are doubtful; see the notes after them.", "structure": {"cell": {"a": 4.095, "c": 26.62}, "sites": [["Pt", "6c", 0, 0, 0.1023], ["Au", "3a", 0, 0, 0], ["Ge", "6c", 0, 0, 0.1988], ["Ge", "6c", 0, 0, 0.3897]], "relaxed_in": "r²SCAN", "starting_structure": "a guess, made by putting other elements into a known structure and scaling its cell"}, "values": {"sites": {"Pt": {"Vzz_1e21_V_per_m2": 1.41, "asymmetry": 0.0}, "Au": {"Vzz_1e21_V_per_m2": -23.0, "asymmetry": 0.0, "Vzz_axis": "along c (towards a neighbouring Pt)", "isotope": "197Au", "quadrupole_coupling_size_MHz": 304, "highest_NQR_line_MHz": 152}, "Ge1": {"Vzz_1e21_V_per_m2": 2.6, "asymmetry": 0.0, "isotope": "73Ge", "quadrupole_coupling_size_MHz": 12.3, "highest_NQR_line_MHz": 2.06}, "Ge2": {"Vzz_1e21_V_per_m2": 5.28, "asymmetry": 0.0, "isotope": "73Ge", "quadrupole_coupling_size_MHz": 25.0, "highest_NQR_line_MHz": 4.17}}}, "ground_state": {"method": "r²SCAN", "program": "dft", "energy_above_hull_meV_per_atom": 61, "magnetic_order": "none"}, "notes_on_the_results": {"notes": ["By Löwdin's projections in the DFT code, Au's d orbitals hold 9.57 electrons, and dxy + dx²−y² − (dxz + dyz)/2 − dz² is +0.03, with z along the axis of Vzz. These counts move charge from anions to cations, so they compare only between sites with like neighbours, and to about 0.03 electron. A positive imbalance makes Vzz more positive, but uneven p orbitals, which aren't counted, often outweigh it.", "The gradient at Pt is what is left of large parts that cancel.", "The gradient at Au is less sure than the known error says. Those of linear gold(I) were 11 to 38% too small, and those of square-planar gold(III) up to 1.9 mm/s off, most of all where the measured one is near zero.", "At Pt, Ge1 and Ge2, a coarser mesh of k-points may change the gradient by up to a quarter, or by 0.04 × 10²¹ V/m² where it is small."]}, "run_times": {"this_property": ["r²SCAN single point with electric field gradients (7 atoms, 3,200 k-points): 2.9 min on 4 vCPUs (Intel Xeon).", "r²SCAN single point with electric field gradients on a coarser k-mesh as a check (7 atoms, 1,728 k-points): 62 s on 4 vCPUs (Intel Xeon).", "r²SCAN single point (7 atoms, 722 k-points): 23 s on 4 vCPUs (Intel Xeon).", "Together these used 17 vCPU-minutes."]}}